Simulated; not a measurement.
{"title": "Mg dissolved in Nb₄N₃", "series": ["Guests in Nb₄N₃, between the sites", "Guests in Nb₄N₃, on the Nb site", "Mg in conducting nitrides, between the sites", "Mg in conducting nitrides, on a metal's site"], "method": "Plane-wave PAW DFT in our DFT code, in a neutral periodic cell of the ideal crystal, of fixed size, at 0 K, with no zero-point energy or spin–orbit coupling. The learned potential PET-OMat-S 1.0 proposed starting structures, and gives none of the values. r²SCAN relaxed them with quicker settings: a 2×2×2 k-mesh, a smearing of 0.2 eV, coarser grids, larger cores for a host's late metals, and plane waves that fade out around 390 eV. r²SCAN's energies are single points at those structures, on a 6×6×6 mesh (interpolated from a coarser one) with that cutoff at 510 eV and a search for lower electronic and magnetic states, and are extrapolated from a smearing of 0.1 eV to none. PBEsol, RPBE and optB86b-vdW gave single points on the coarse mesh, with spin only where r²SCAN has moments and with those structures stretched to each one's own lattice, and take r²SCAN's correction for the mesh.", "definitions": "A solution energy is that of putting one guest atom in the crystal, and is positive where that costs energy. The guest comes from hexagonal close-packed Mg. A removed host atom goes to a reservoir at either of two limits. Each is where the host meets that pure element (body-centred cubic Nb; N₂ gas) or, if that comes first, where the other element's vacancies cost nothing. Each method has its own limits, which are named as in r²SCAN. These are outer bounds, which ignore antisites, the host's other compounds and any that the guest would form. A relaxation volume is by how much the defect would swell the crystal at a fixed shape (which the bulk modulus also assumes), from the cell's pressure. The strain energy is roughly what that swelling would take off the solution energy, and hasn't been taken off. A route's highest saddle includes the making of any vacancy, and so is its activation energy in equilibrium, along its easiest direction. Routes and sites that aren't listed aren't compared, and may be lower.", "known_errors": "These solution energies haven't been checked against measurements. Interstitials' barriers in compounds haven't been checked against measurements. In compounds, activation energies were on average 51% off the measured ones, and 9 of 10 were too high. That misses our mark for the values. In tests, a final mesh 1.6 times as dense moved 9 solution energies by 0.03 eV on average (0.9% of their size, and 0.06 eV at most). Cells of twice the size moved 15 solution energies by 0.05 eV on average (1.4% of their size, and 0.19 eV at most). VASP in our DFT code's place moved 9 solution energies by 0.01 eV on average (0.3% of their size, and 0.03 eV at most).", "host": {"name": "Nb₄N₃", "structure": "Nb₄N₃ type, which is rock salt with ordered vacancies on a quarter of the nitrogen sites", "space_group": "I4/mmm (139)", "r²SCAN lattice constants, Å": [4.396, 4.396, 8.615], "r²SCAN bulk modulus, GPa": 299, "supercell": "112 sites, at least 12.31 Å from their images", "formation energy, eV per atom": {"r²SCAN": -1.13, "PBEsol": -1.17, "RPBE": -0.84, "optB86b-vdW": -1.16}, "r²SCAN mean Bader charges, e": {"Nb": 1.36, "N": -1.82}, "r²SCAN chemical potentials, in eV from the pure elements'": {"Nb-rich (where N vacancies cost nothing)": {"Nb": -0.1, "N": -2.51}, "N-rich (where Nb vacancies cost nothing)": {"Nb": -1.73, "N": -0.34}}}, "sites": {"on the Nb site": {"solution energy, eV": {"against pure Nb": {"r²SCAN": 0.19, "PBEsol": 0.5, "RPBE": 0.25, "optB86b-vdW": 0.34}, "Nb-rich (where N vacancies cost nothing)": {"r²SCAN": 0.09, "PBEsol": 0.49, "RPBE": 0.18, "optB86b-vdW": 0.32}, "N-rich (where Nb vacancies cost nothing)": {"r²SCAN": -1.54, "PBEsol": -1.55, "RPBE": -1.19, "optB86b-vdW": -1.69}}, "agreement": "r²SCAN, PBEsol, RPBE and optB86b-vdW put its value against pure Nb from 0.19 to 0.50 eV, a spread of 163% of r²SCAN's value.", "in r²SCAN": {"guest's nearest atoms' distances, Å": {"N": [2.16, 2.16, 2.16, 2.16, 2.18]}, "guest's Bader charge, e": 1.7, "guest's Bader volume, Å³": 4.7, "guest's moment, μB": 0.0, "relaxation volume, Å³": -1.0, "those distances in the perfect crystal, Å": {"N": [2.2, 2.2, 2.2, 2.2, 2.23]}, "guest's distance from the site, Å": 0.05, "largest move of a host atom, Å": 0.04, "strain energy of the fixed cell, eV": 0.0, "atoms around the guest (x y z from it, Å)": "N 0.00 -2.16 0.03; N 0.00 2.16 0.03; N 2.16 0.00 0.03; N -2.16 0.00 0.03; N 0.00 0.00 2.18; Nb 0.00 2.24 -2.13; Nb 2.24 0.00 -2.13; Nb 0.00 2.20 2.18; Nb -2.20 0.00 2.18; Nb 0.00 -2.24 -2.13; Nb 2.20 0.00 2.18; Nb -2.24 0.00 -2.13; Nb 0.00 -2.20 2.18; Nb 2.19 -2.19 0.10; Nb 2.19 2.19 0.10; Nb -2.19 2.19 0.10; Nb -2.19 -2.19 0.10", "each Wyckoff site's energy over the lowest, with the quicker settings, eV": [["4c", 0.84], ["4e", 0.0]]}}, "added, as an interstitial": {"solution energy, eV": {"r²SCAN": 6.81, "PBEsol": 6.78, "RPBE": 6.63, "optB86b-vdW": 6.59}, "agreement": "r²SCAN, PBEsol, RPBE and optB86b-vdW put it from 6.59 to 6.81 eV, a spread of 3% of r²SCAN's value.", "in r²SCAN": {"form": "The guest lies off the sites, 1.68 Å from the nearest.", "guest's nearest atoms' distances, Å": {"N": [2.25, 2.25, 2.44], "Nb": [2.32, 2.34, 2.34, 2.72, 2.76, 2.76]}, "guest's Bader charge, e": 1.49, "guest's Bader volume, Å³": 4.5, "guest's moment, μB": 0.0, "relaxation volume, Å³": 14.9, "atoms around the guest (x y z from it, Å)": "N -0.47 -1.60 -1.51; N 1.60 0.47 -1.51; Nb -0.79 0.78 -2.04; Nb 2.15 0.59 0.72; Nb -0.59 -2.15 0.72; N 1.68 -1.68 0.54; Nb -0.44 0.44 2.65; Nb -0.45 2.66 0.56; Nb -2.66 0.45 0.56; Nb 1.71 -1.71 -1.74; N -0.48 2.79 -1.61; N -2.79 0.47 -1.61; N 1.78 2.69 0.53; N -2.69 -1.78 0.53; N 1.80 0.49 2.77; N -0.49 -1.80 2.78", "strain energy of the fixed cell, eV": 0.16}}}, "compared": {"Nb-rich (where N vacancies cost nothing)": {"lowest of these sites": {"r²SCAN": "Nb site", "PBEsol": "Nb site", "RPBE": "Nb site", "optB86b-vdW": "Nb site"}, "each route's highest saddle over the guest on its lowest site, eV": {"as an interstitial": {"r²SCAN": 9.03, "PBEsol": 8.95, "RPBE": 8.81, "optB86b-vdW": 8.76}, "by Nb vacancies": {"r²SCAN": 5.13, "PBEsol": 5.63, "RPBE": 4.65, "optB86b-vdW": 5.39}}, "lowest of these routes": {"r²SCAN": "by Nb vacancies", "PBEsol": "by Nb vacancies", "RPBE": "by Nb vacancies", "optB86b-vdW": "by Nb vacancies"}}, "N-rich (where Nb vacancies cost nothing)": {"lowest of these sites": {"r²SCAN": "Nb site", "PBEsol": "Nb site", "RPBE": "Nb site", "optB86b-vdW": "Nb site"}, "each route's highest saddle over the guest on its lowest site, or in a pair with a vacancy where that lies lower, eV": {"as an interstitial": {"r²SCAN": 10.8, "PBEsol": 10.99, "RPBE": 10.28, "optB86b-vdW": 10.81}, "by Nb vacancies": {"r²SCAN": 3.64, "PBEsol": 3.59, "RPBE": 3.37, "optB86b-vdW": 3.42}}, "such a pair's depth under the lowest site, with its vacancy paid for and with no clusters, eV": {"on Nb sites": {"r²SCAN": 0.14, "PBEsol": -0.09, "RPBE": 0.09, "optB86b-vdW": 0.04}}, "lowest of these routes": {"r²SCAN": "by Nb vacancies", "PBEsol": "by Nb vacancies", "RPBE": "by Nb vacancies", "optB86b-vdW": "by Nb vacancies"}}}, "run_times": ["r²SCAN relaxation of the perfect supercell, in our DFT code (112 atoms): 61 s on 16 vCPUs (AMD EPYC).", "r²SCAN single points at the full cutoff, on the fine mesh with a search for lower electronic states, and on the coarse mesh, in our DFT code (112 atoms): 877 s on 16 vCPUs (AMD EPYC).", "single points in PBEsol, RPBE, optB86b-vdW, in our DFT code (112 atoms): 143 s on 8 vCPUs (AMD EPYC).", "relaxations of a reference crystal or molecule in each functional, in our DFT code, 8 runs (1 to 7 atoms): 6 to 106 s each on 8 vCPUs (AMD EPYC).", "a search for single sites' forms with the learned potential PET-OMat-S 1.0, which only proposes structures (112 atoms): 93 s on 4 vCPUs (AMD EPYC).", "r²SCAN relaxations of one site, in our DFT code (112 atoms): 215 s on 8 vCPUs (AMD EPYC 9755).", "r²SCAN single points at the full cutoff, on the fine mesh with a search for lower electronic states, and on the coarse mesh, in our DFT code, 4 runs (112 to 113 atoms): 42 to 63 s each on one H100.", "single points in PBEsol, RPBE, optB86b-vdW, in our DFT code, 2 runs (112 to 113 atoms): 10 to 26 s each on one H100.", "a search for forms and paths with the learned potential PET-OMat-S 1.0, which only proposes structures, 2 runs (113 atoms): 981 to 1,664 s each on 8 vCPUs (AMD EPYC, Intel Xeon).", "a stretch of the search for the lowest path, which is many r²SCAN relaxations and elastic bands, in our DFT code, 2 runs (113 atoms): 401 to 679 s each on one H100."]}